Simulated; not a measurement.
{"formula": "AlSi2Te6", "space_group": "C2/c", "property": "Bader charges", "method": {"name": "r²SCAN+rVV10, with Bader's analysis of the density", "program": "our DFT code", "known_error": "In our tests on over 100 crystals, our DFT code's and VASP's mean charges of an element differed by 0.01 e in the median, and by about 0.3 e at most, in perchlorates, where our DFT code's match a calculation with all the electrons."}, "notes": ["Sites are numbered by element in the order of the structure's list, and are given only where an element's atoms differ by 0.05 e or more.", "A Bader charge is not an oxidation state: in a salt it's usually smaller, and in an alloy it also counts how the atoms share the space.", "Our own script averages the atoms' charges, and gives any maximum of the density on a bond between two like atoms of a non-metal or metalloid to those atoms.", "Electrons between the atoms, as in an electride, count as an atom's unless the density has a maximum there.", "The values leave out spin–orbit coupling."], "values": {"mean_charges_e": {"Al": 1.85, "Si": 0.9, "Te": -0.61}, "charges_of_unlike_sites_e": {"Te1": -0.72, "Te2": -0.61, "Te3": -0.49}, "mean_basin_volumes_Å3": {"Al": 8.5, "Si": 15.4, "Te": 42.7}}, "structure": {"cell": {"a": 14.037, "b": 11.979, "c": 7.426, "beta": 108.69}, "sites": [["Al", "4e", 0, 0.0622, 0.25], ["Si", "8f", 0.2425, 0.024, 0.2352], ["Te", "8f", 0.1034, 0.1178, 0.6478], ["Te", "8f", 0.1455, 0.2022, 0.2053], ["Te", "8f", 0.1319, 0.4886, 0.9403]], "relaxed_in": "r²SCAN+rVV10", "starting_structure": "a calculated one from the Alexandria database"}, "ground_state": {"method": "r²SCAN+rVV10", "program": "our DFT code", "energy_above_hull_meV_per_atom": 110, "magnetic_order": "none"}, "run_times": {"this_property": ["Our DFT code, r²SCAN+rVV10 single point with Bader charges (18 atoms, 168 k-points): 36 s on 16 vCPUs (AMD EPYC)."]}}